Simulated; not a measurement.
{"formula": "Bi4Te5Se", "space_group": "C2/m", "property": "optical response and colour of a metal", "method": {"name": "r²SCAN+rVV10", "program": "dft", "known_error": "In our tests on 21 metals, its reflectance near 633 nm missed the measured one by 4 percentage points in the median, but by 19 to 28 in copper, TiN and AuAl₂, and in an earlier test by 38 in VN."}, "notes": ["The spectrum is that of independent particles, without local fields or spin–orbit coupling. The free electrons' damping isn't calculated, but taken as 0.1 eV. The transitions between bands are smeared by 0.1 eV, and their lifetimes, which would smooth peaks and dips, are left out.", "A reflectance is a flat surface's at normal incidence, and the colour is that of its mirror reflection in daylight. They and ε are means over polarisations. The film is free-standing and has that mean ε, and the sunlight is AM1.5G. The sphere is far smaller than the wavelength, and a value for a range is a mean over photon energy."], "caution": "Some of these results are doubtful; see the notes after them.", "structure": {"cell": {"a": 19.264, "b": 4.36, "c": 8.583, "beta": 103.84}, "sites": [["Bi", "4i", 0.1726, 0, 0.5785], ["Bi", "4i", 0.484, 0, 0.2442], ["Te", "2a", 0, 0, 0], ["Te", "4i", 0.3309, 0, 0.6853], ["Te", "4i", 0.3305, 0, 0.1561], ["Se", "2c", 0, 0, 0.5]], "relaxed_in": "r²SCAN+rVV10", "starting_structure": "a calculated one from the Alexandria database"}, "values": {"unscreened_plasma_energy_of_free_electrons_eV": null, "polarisation_of_plasmon_and_onset": "none, as they are those of the mean ε", "lowest_plasmon_eV": null, "interband_onset_eV": null, "reflectance_percent": {"450 nm": 60, "550 nm": 54, "633 nm": 56, "650 nm": 56}, "permittivity_at_633_nm": {"ε1": 11, "ε2": 23}, "interband_ε2": {"0.5 eV": 6.3, "0.75 eV": 15, "1 eV": 21, "1.25 eV": 30, "1.5 eV": 28, "2 eV": 23, "3 eV": 24, "5 eV": 3.1}, "colour_CIELAB": {"L*": 79, "a*": 3, "b*": -4, "C*": 5}, "sunlight_absorbed_by_an_opaque_piece_percent": 45, "daylight_through_a_10_nm_film_percent": 17, "width_of_hyperbolic_range_eV": 0.0, "absorption_of_a_small_sphere_in_water_um2_per_um3": {"400 to 700 nm": 9.1, "700 to 1350 nm": 2.4}, "mean_interband_ε2_from_800_to_2500_nm": 22}, "ground_state": {"method": "r²SCAN+rVV10", "program": "dft", "energy_above_hull_meV_per_atom": 99, "magnetic_order": "none"}, "notes_on_the_results": {"notes": ["In this method it is a semimetal, whose few free carriers depend on how the Fermi level is smeared. Their plasma energy comes out about 0.3 eV (0.4 along b, 0.3 at 13° from c and 0.2 at 26° from a), which is too rough to count as a value, and the plasmon gets none either.", "Up to 8 eV, the mean ε₂ of the transitions between bands has local peaks of 30 at 1.3 eV and 29 at 2.6 eV. It is already over 1 at 0.3 eV, the lowest energy that is looked at, so no onset is given.", "At 633 nm, depending on the polarisation, the reflectance runs from 52 to 59%, a contrast of 7 points.", "The absorption of a small sphere of it in water has no strong, clear peak between 0.5 and 5 eV, but rises to 176 μm² per μm³ by 5 eV. The sphere's plasmon needs ε₁ near −3.5 and a small ε₂.", "From 7.05 eV to 7.60 eV, ε₁ is negative for one polarisation and positive for another, and that is the widest of several such stretches. But to count as hyperbolic it has to be larger in size than ε₂ in both, and no such range is 0.05 eV wide. Within that stretch it comes nearest at 7.30 eV, where ε is −1.2 + 5.6i nearly perpendicular to the bc plane and 0.87 + 4.1i along b.", "The remaining notes are on the crystal's structure and ground state.", "The ground state's bands, in r²SCAN+rVV10, touch or overlap only slightly, and that functional can close a real gap.", "Spin–orbit coupling takes the ground state's density of states at the Fermi level from 0.04 to 0.17 per eV per atom."]}, "run_times": {"this_property": ["r²SCAN+rVV10 single point with independent-particle optics (10 atoms, 200 k-points, 93 empty bands): 23 min on 16 vCPUs (Intel Xeon)."]}}